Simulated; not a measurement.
{"formula": "CeC2", "space_group": "I4/mmm", "property": "relaxed structure and formation energy", "method": {"name": "r²SCAN", "program": "dft", "known_error": "On alloys and other crystals with few anions or none in our tests, it missed measured formation enthalpies by 0.05 eV per atom and volumes by 1.5% on average."}, "notes": ["A learned potential took the relaxation's first steps, and DFT finished it. No distortion of lower symmetry was looked for, except any that an order of spins or orbitals brings, so the crystal may be unstable against one.", "The hull is built from a list of measured and predicted phases of these elements, in the same method. Most of those were relaxed by a learned potential and then loosely by DFT, which in a few left the potential's cell as it was.", "The states at the Fermi level are averaged over about 0.1 eV.", "The formation energy is relative to fcc Ce and graphite.", "r²SCAN leaves the 4f electron of trivalent Ce at the Fermi level, which can make an insulator a metal. A partly filled 4f shell has several states in r²SCAN, and a calculation can end in one that is up to 0.1 eV per atom above the lowest.", "r²SCAN can give a metal moments that are too large, or that the real one lacks, and can choose the wrong order.", "The moment on Ce is the spin alone, without the orbital moment, which opposes the spin and is usually larger."], "structure": {"cell": {"a": 3.812, "c": 6.394}, "sites": [["Ce", "2a", 0, 0, 0], ["C", "4e", 0, 0, 0.3984]], "relaxed_in": "r²SCAN", "before_relaxation": {"source": "a measured one from the Crystallography Open Database", "space_group": "I4/mmm", "cell": {"a": 3.875, "c": 6.477}, "sites": [["Ce", "2a", 0, 0, 0], ["C", "4e", 0, 0, 0.4011]]}}, "values": {"formation_energy_eV_per_atom": -0.31, "energy_above_hull_meV_per_atom": 0, "cohesive_energy_eV_per_atom": 6.71, "band_gap_eV": 0.0, "states_at_fermi_level_per_eV_per_atom": 0.66, "unenhanced_sommerfeld_coefficient_mJ_per_K2_per_mol_of_atoms": 1.55, "density_g_per_cm3": 5.87, "volume_Å3_per_atom": 15.49, "magnetic_order": "antiferromagnetic", "kind_of_order_is_decided_in_this_method": true, "net_moment_μB_per_formula_unit": 0.0, "dimensions_of_bonding": 3, "is_polar": false, "nearest_neighbours_Å": {"C–C": 1.3, "Ce–C": 2.55}, "neighbours": {"Ce": "10 C (2 at 2.55 and 8 at 2.77 Å) and 4 Ce at 3.81 Å", "C": "1 C at 1.30 Å and 5 Ce (1 at 2.55 and 4 at 2.77 Å)"}, "lowest_mixture_of_other_formulas": [{"formula": "Ce2C3", "space_group": "I-43d", "share_of_atoms": 0.833, "formation_energy_eV_per_atom": -0.37, "structure_is_from": "the Materials Project"}, {"formula": "C", "share_of_atoms": 0.167}], "energy_above_that_mixture_meV_per_atom": -1}, "measured": ["Measured at an unlisted temperature: a = 3.875 Å and c = 6.477 Å (Atoji, Journal of Chemical Physics 46, 1891, 1967; COD 1528322). The relaxed volume is 4.5% smaller. In the measured cell, the relaxed fractional coordinates put every atom within 0.02 Å of its measured place.", "The measured magnetic order is antiferromagnetic, in a body-centred pattern of the first kind, by neutron diffraction, at low temperature (Atoji, The Journal of Chemical Physics, 1967).", "The measured ordered moment of its Ce atoms is 1.74 μB, at 5 K, by neutron diffraction, on a powder (Atoji, Journal of Chemical Physics, 1967). In Ce the orbital moment opposes the spin and is often the larger, so the measured moment can't be compared with a calculated spin, and any nearness of the two is chance.", "The measured Néel temperature is 33 K, by neutron diffraction (Atoji, The Journal of Chemical Physics, 1967).", "Another published value of the Néel temperature is 30 K (quoted by Liu et al., arXiv:2310.09904, 2023).", "The measured direction of the moments is along c, by neutron diffraction (Atoji, The Journal of Chemical Physics, 1967).", "A real order can be non-collinear, or repeat over a longer distance than any of the few arrangements that are calculated.", "An ordered moment that is measured by neutrons includes the orbital part, and in an antiferromagnet is lowered by zero-point fluctuations of the spins, while a calculated one is the spin within a sphere.", "Measured: band gap 0 eV (CaC2 type, metallic, no gap).", "Measured: density 5.586 g/cm³ (CaC2 type).", "Measured: density 5.56 g/cm³ (X-ray density).", "Measured: formation enthalpy -97.1 kJ/mol (tetragonal, 298 K).", "Measured: volume 16.21 Å³/atom (diffraction)."], "notes_on_the_results": {"notes": ["Through its 10 C, Ce shares faces with 4 Ce, and edges with 12 Ce.", "Another structure of this formula, one built by analogy with a form of ThC₂, in space group C2/c, lies 6 meV per atom above the crystal.", "The relaxed crystal is itself among the listed phases, one from the Materials Project, and the Materials Project or the COD lists a sample in its space group."]}, "run_times": {"relaxation_and_ground_state": ["r²SCAN single point, 13 runs: from 4 s (3 atoms, 9×9×9 k-mesh, light settings) to 74 s (12 atoms, 216 k-points, spin-polarised, light settings) on 4 vCPUs (AMD EPYC), summing to 5.9 min.", "r²SCAN single point (6 atoms, 2,304 k-points, spin-polarised): 21 s on 16 vCPUs (AMD EPYC).", "r²SCAN relaxation (3 atoms, 800 k-points, spin-polarised, 6 steps): 46 s on 4 vCPUs (AMD EPYC).", "r²SCAN relaxation, 5 runs (spin-polarised): from 22 s (6 atoms, 384 k-points, 5 steps) to 68 s (12 atoms, 200 k-points, 6 steps) on 16 vCPUs (AMD EPYC), summing to 4.1 min.", "r²SCAN single point with band energies (6 atoms, 2,304 k-points, bands at 233 k-points, spin-polarised): 26 s on 16 vCPUs (AMD EPYC).", "Together these used 1.7 vCPU-hours."]}}